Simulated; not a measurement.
{"formula": "SrPdF6", "space_group": "R-3", "property": "refractive index and optical absorption", "method": {"name": "r²SCAN by independent particles, moved to HSE06's gap, without excitons, local fields, phonons or spin–orbit coupling", "program": "dft", "known_error": "In our tests on 54 crystals with direct gaps over 1.2 eV, it missed the refractive index measured below the gap by 3% on average, while Abbe numbers were about a quarter too high, and absorption near the edge was often only half the measured."}, "notes": ["If this gap lies between the filled and the empty d levels of Pd, excitations within that shell can absorb light far below it.", "The onsets share the error of HSE06's gap. We have no test on such crystals, and in our tests on nine compounds of Pd, Pt or Ir without moments, none an oxide, fluoride or chloride, HSE06 missed the measured gap by 0.3 eV on average, either way.", "Coordinates of k are in the reciprocal axes of the conventional cell.", "The remaining notes are on the crystal's structure and ground state.", "In our tests on compounds of Rh, Ir, Pd, Pt or Au with oxygen or a halogen, the gap in r²SCAN was typically 30 to 50% narrower than HSE06's, which may itself be too wide."], "caution": "The crystal's structure or ground state is in some doubt; see the notes after the results.", "structure": {"cell": {"a": 5.281, "c": 15.099}, "sites": [["Sr", "3a", 0, 0, 0], ["Pd", "3b", 0, 0, 0.5], ["F", "18f", 0.0352, 0.3088, 0.4254]], "relaxed_in": "r²SCAN", "starting_structure": "a calculated one, made by putting other elements into a structure from the Materials Project or the Crystallography Open Database and relaxing it with the learned potential PET-OMat"}, "values": {"refractive_index_at_long_wavelengths": 1.63, "electronic_permittivity": 2.66, "refractive_index_at_589_nm": 1.66, "refractive_index_at_589_nm_by_polarisation": {"across c": 1.65, "along c": 1.67}, "birefringence_at_long_wavelengths": 0.018, "birefringence_at_589_nm": 0.02, "abbe_number": 33, "onset_of_direct_absorption_at_1_per_μm_eV": 4.63, "onset_above_band_gap_eV": 0.1, "onset_of_direct_absorption_at_10_per_μm_eV": 4.87, "direct_absorption_at_589_nm_per_μm": 0, "efficiency_of_an_ideal_solar_cell_0.5_μm_thick_by_direct_absorption_percent": 0.0}, "ground_state": {"method": "r²SCAN", "program": "dft", "energy_above_hull_meV_per_atom": 37, "magnetic_order": "none"}, "notes_on_the_results": {"notes": ["Every transition is moved up by 1.80 eV, which makes the least direct gap 4.57 eV, as in HSE06. The band gap in HSE06 is 4.53 eV, and without phonons nothing is absorbed between the two.", "The transition across r²SCAN's least direct gap, at the zone-boundary point k = (0, 0.5, 1), is forbidden or nearly so: its Kane energy 2|p|²/m is under 0.01 eV. The first transition at that point whose mean Kane energy is 1 eV or more lies 3.04 eV higher.", "Some polarisation reaches 1 per μm at 4.60 eV, and at 4.68 eV all of them do, a spread of 0.08 eV. By axis, it is first reached at 4.68 eV across c and 4.60 eV along c.", "Up to 12 eV, the mean ε₂, smoothed, has peaks of 0.58 at 4.9 eV, 4.6 at 6.8 eV, 15 at 7.8 eV and 0.73 at 11.6 eV.", "The remaining notes are on the crystal's structure and ground state.", "The crystal lies 37 meV per atom above another structure of this formula, one built by analogy with a form of BaIrF₆, in space group R-3 too but with its atoms arranged differently."]}, "run_times": {"this_property": ["HSE06 single point with band energies (8 atoms, 98 k-points, bands at 2 k-points): 15 s on 16 vCPUs (AMD EPYC).", "r²SCAN single point with independent-particle optics, 2 runs (8 atoms, 162 k-points): 8 s (1 k-point for the optics, 24 empty bands) and 7.6 min (36 empty bands) on 4 vCPUs (AMD EPYC).", "Together these used 35 vCPU-minutes."]}}